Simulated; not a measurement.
{"formula": "ZrO2", "space_group": "Pbca", "property": "self-trapping of a carrier as a small polaron", "of": {"carrier": "electron"}, "method": {"name": "r²SCAN supercell at one k-point, searched from several distortions in PBEsol, with the carrier's self-interaction avoided by taking its energy from an orbital of the distorted, neutral cell and its forces from a run with a twentieth of it, and corrected for the cell's size", "program": "VASP 6.6.1, with our DFT code for the permittivities, and pydefect 0.10.1 for the correction", "known_error": "In 34 cases in oxides and halides, of which only three were free holes, it agreed with measurement on whether a carrier traps itself."}, "notes": ["The remaining notes are on the crystal's structure and ground state.", "The gap in r²SCAN is typically 20 to 30% too narrow, by our tests."], "caution": "Some of these results are doubtful; see the notes after them.", "structure": {"cell": {"a": 5.099, "b": 10.092, "c": 5.27}, "sites": [["Zr", "8c", 0.247, 0.1156, 0.0342], ["O", "8c", 0.0021, 0.0222, 0.7388], ["O", "8c", 0.1277, 0.7104, 0.3742]], "relaxed_in": "r²SCAN", "starting_structure": "a calculated one from the Materials Project"}, "values": {"trapping_energy_eV": null}, "ground_state": {"method": "r²SCAN", "program": "our DFT code", "energy_above_hull_meV_per_atom": 13, "magnetic_order": "none"}, "notes_on_the_results": {"notes": ["The supercell has 96 atoms, and its images lie 10.5 Å apart. In that cell, at one mean-value k-point, away from Γ, VASP relaxed two starting distortions with PBEsol, and then with r²SCAN the lowest that stayed localised and the likeliest that didn't. In r²SCAN, at that k-point, the undistorted cell's lowest empty orbital is 94% on Zr and 6% on O, counting only what lies within spheres about the atoms, which would miss much of it if it is s-like. The electron's level is the energy of the lowest empty orbital of the distorted, neutral cell.", "The numbers below aren't settled, and the electron may not be trapped at all, since it is spread over many atoms, and bound only by the correction for the cell's size.", "The electron may trap itself, but gains only 0.09 eV over a free one at the conduction-band bottom, which is within this method's error. Its level lies 0.66 eV below that edge, and the distortion costs 0.57 eV of that. In this small cell the electron is on the verge of spreading out, so these numbers are for the lowest-energy structure in which it stayed localised. The true polaron may be a little wider, with a slightly different energy, and its level's depth is less certain than usual.", "23% of its orbital is on one Zr, with 28% in all on two more Zr nearby. The first Zr's 7 bonds to O, of 2.05 to 2.23 Å, change by between −0.06 and +0.06 Å.", "These energies already include pydefect's correction for the cell's small size, mostly for the ions' polarisation beyond it. It lowers the electron's energy by 0.28 eV and deepens its level by 0.54 eV, but those parts depend on the supercell, and only the totals belong to the crystal. The correction uses a high-frequency permittivity of 4.9 to 5.2 by axis, and a static permittivity of 22 to 28 by axis.", "The other starting structure left the electron on a single Zr (one with 7 O neighbours) but with another distortion, 0.09 eV higher (too little to tell which is truly lower).", "Hopping barrier: not settled, since hops are searched for in PBEsol, which doesn't hold the electron in this state.", "The remaining notes are on the crystal's structure and ground state.", "The crystal lies 13 meV per atom above another structure of this formula, a measured one (COD 2300296) in space group P2_1/c."]}, "run_times": {"this_property": ["Our DFT code, r²SCAN single point (24 atoms, 48 k-points): 15 s on 4 vCPUs (AMD EPYC).", "Our DFT code, r²SCAN DFPT Γ-point phonons, permittivity and Born charges with their ground state (24 atoms, 48 k-points, further k-points of its own for the field's response): 71 s on 16 vCPUs (AMD EPYC).", "pydefect, finite-size charge corrections, 4 runs: 2 to 5 s each on 4 vCPUs (AMD EPYC), summing to 13 s."]}}